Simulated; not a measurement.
{"property": "how strain changes a hop's barrier", "host": "zinc-blende CdTe", "formula": "CdTe", "defect": "an interstitial Mg", "symbol": "Mg_i", "method": "Plane-wave PAW DFT, in a supercell of 256 sites with one k-point away from Γ, Gaussian smearing of 0.01 eV and no symmetry, at 0 K and without vibrations, dispersion or spin–orbit coupling. The starts are the lowest form and the highest saddle of the lowest path for long-range travel that a search with elastic bands had found in r²SCAN, without strain and with an older build. r²SCAN relaxed the atoms to 0.005 eV/Å without strain, and to 0.01 at each strain of the series. The saddle, to twice those forces, came from a minimum-mode search that tested its curvature and order once but not its ends, and was mostly followed by relaxations across that mode and our own Newton steps along it. HSE06 and PBEsol each moved the atoms again, without strain. Each method has its own lattice and elastic constants, and its cutoff's middle is 450 eV in r²SCAN, 390 eV in HSE06 and 390 eV in PBEsol. Each relaxed cell was searched for lower electronic states. A strained one starts from the unstrained structure and magnetic order, so another form may come lower under strain. Dipoles come from the stress less the perfect supercell's, averaged over the defect's own symmetry. Charged formation energies have Kumagai and Oba's correction, with r²SCAN's static permittivity and its slope in the strain. Their dipoles take the band edge's own slope, in place of the program's estimated offset. A barrier is a plain difference of energies.", "known_error": "This kind missed its check against measurements. The main methods missed five measured migration volumes, all small, by 93% of their mean size on average. Only one was in a host with a gap, germanium, where r²SCAN has the right sign but over twice the size. No saddle's anisotropy was checked. A migration volume can depend on the supercell's size, mostly in oxides and Ge. In r²SCAN a larger supercell changed 13 of 77 migration volumes by over 10% and 0.5 Å³, with a median of 19% among those. Ten of them were among the 32 in oxides, and two among the five in Ge.", "definitions": "Strain and stress are positive in tension. The conventional cell's a lies along x and its b in the plane of x and y, and tensors are listed as xx, yy, zz, yz, xz and xy. The elastic dipole is minus the formation energy's slope in the strain, with the atoms' chemical potentials fixed. The relaxation volume is that energy's slope in the pressure, where 1 Å³ is 6.24 meV/GPa. It's the crystal's change of volume at a fixed number of sites. An atom's listed neighbours are only its nearest, and may leave out bonds that are over about a tenth longer. A charged defect's values depend on where its electrons go, and have the Fermi level tied to the valence band's top unless they name the conduction band. Where a strain splits either edge, dipoles and slopes take its mean. The barrier is the saddle's energy over the lowest form's, which needn't lie beside it, and leaves out the defect's formation. The migration dipole is the saddle's less the mean over the lowest form's orientations, and a positive migration volume means that pressure raises the barrier. Under biaxial strain the crystal is a film on the named plane with a free face, and under uniaxial stress a bar along the named direction with free sides, both by linear elasticity. Slopes are for the printed orientation under each equivalent plane or direction. The series takes at each sign the one that lowers the energy most, as if the defect could turn, and does so for the form and the saddle separately, so it gives the easiest copy of this hop, which needn't be enough for long-range travel. The barrier's slopes hold only while a strain splits the lowest form's orientations by less than kT.", "notes": ["This charge needn't be the stable one at a given Fermi level."], "host_crystal": {"space_group": "F-43m", "a_b_c_Å": {"r²SCAN": [6.557, 6.557, 6.557], "HSE06": [6.564, 6.564, 6.564], "PBEsol": [6.489, 6.489, 6.489]}, "volume_per_atom_Å3": {"r²SCAN": 35.25, "HSE06": 35.35, "PBEsol": 34.16}, "bulk_modulus_GPa": {"r²SCAN": 40, "HSE06": 40, "PBEsol": 41}, "elastic_constants_in_r²SCAN_GPa": {"C11": 52, "C12": 35, "C44": 20}, "band_gap_eV": {"r²SCAN": 1.17, "HSE06": 1.5, "PBEsol": 0.65}, "gap_under_pressure_meV_per_GPa": {"r²SCAN": 79.7, "HSE06": 86.0, "PBEsol": 70.5}}, "lowest_form": {"charge": 2, "net_spin_μB": 0, "structure_in_r²SCAN": {"point_group_within_0.04_Å": "-43m", "in_words": "One Mg lies between the sites, with 4 Te at 2.82 Å.", "nearest_atoms_Å": ["Mg 0.00 0.00 0.00", "Te -1.63 -1.63 1.63", "Te 1.63 1.63 1.63", "Te 1.62 -1.62 -1.63", "Te -1.63 1.63 -1.62"]}, "Bader_charges_and_volumes_in_r²SCAN": "Mg +1.62 e and 7.1 Å³; the perfect host's Cd +0.62 e and 24.9 Å³; the perfect host's Te -0.62 e and 45.6 Å³", "elastic_dipole_eV": {"r²SCAN": [8.0, 8.0, 8.0, 0.0, 0.0, 0.0], "HSE06": [8.1, 8.1, 8.1, 0.0, 0.0, 0.0], "PBEsol": [7.9, 7.9, 7.9, 0.0, 0.0, 0.0]}, "relaxation_volume_Å3": {"r²SCAN": 31.8, "HSE06": 32.7, "PBEsol": 30.7}, "relaxation_volume_with_the_Fermi_level_at_the_conduction_band_Å3": {"r²SCAN": 57.3, "HSE06": 60.2, "PBEsol": 53.3}}, "saddle": {"charge": 2, "net_spin_μB": 0, "structure_in_r²SCAN": {"point_group_within_0.04_Å": "3m", "in_words": "One Mg lies between the sites, with 3 Te at 2.76 Å and 3 Cd at 3.05 Å. The host's other largest moves are Cd by 0.36 Å, Cd by 0.36 Å and Cd by 0.36 Å.", "nearest_atoms_Å": ["Mg 0.00 0.00 0.00", "Te -0.70 -2.58 0.70", "Te 2.58 0.70 0.70", "Te -0.70 0.70 -2.58", "Cd 1.08 -1.08 2.64", "Cd -2.64 -1.08 -1.08", "Cd 1.08 2.64 -1.08"]}, "Bader_charges_and_volumes_in_r²SCAN": "Mg +1.61 e and 8.0 Å³", "elastic_dipole_eV": {"r²SCAN": [7.8, 7.8, 7.8, -0.3, 0.3, 0.3], "HSE06": [7.8, 7.8, 7.8, -0.4, 0.4, 0.4], "PBEsol": [8.2, 8.2, 8.2, -0.4, 0.4, 0.4]}, "relaxation_volume_Å3": {"r²SCAN": 31.0, "HSE06": 31.6, "PBEsol": 31.7}, "relaxation_volume_with_the_Fermi_level_at_the_conduction_band_Å3": {"r²SCAN": 56.5, "HSE06": 59.2, "PBEsol": 54.3}}, "hop": {"largest_moves_between_its_ends": "Mg by (-1.6, 1.6, 1.6) Å", "barrier_eV": {"r²SCAN": 0.61, "HSE06": 0.62, "PBEsol": 0.54}, "migration_dipole_eV": {"r²SCAN": [-0.2, -0.2, -0.2, -0.3, 0.3, 0.3], "HSE06": [-0.3, -0.3, -0.3, -0.4, 0.4, 0.4], "PBEsol": [0.3, 0.3, 0.3, -0.4, 0.4, 0.4]}, "migration_volume_Å3": {"r²SCAN": -0.8, "HSE06": -1.1, "PBEsol": 1.0}, "slopes_of_the_barrier": {"meV_per_%_of_biaxial_strain": {"(0 0 1), (0 1 0), (1 0 0)": {"r²SCAN": 1, "HSE06": 2, "PBEsol": -2}}, "meV_per_%_of_strain_under_uniaxial_stress": {"[1 1 0], [0 1 -1], [1 0 1]": {"r²SCAN": -2, "HSE06": -3, "PBEsol": -4}, "[1 -1 0], [1 0 -1], [0 1 1]": {"r²SCAN": 4, "HSE06": 4, "PBEsol": 3}}}, "classical_rates_with_an_assumed_prefactor_of_1e13_per_s": {"at_400_°C": {"log10_of_hops_per_s": {"r²SCAN": 8.4, "HSE06": 8.3, "PBEsol": 8.9}, "factor_at_1_GPa_of_pressure": {"r²SCAN": 1.1, "HSE06": 1.1, "PBEsol": 0.9}, "range_of_the_methods_in_decades": 0.6}}}, "agreement_of_the_methods": "Each of the defect's volumes and slopes has 3 methods. Of the 5 that aren't close to zero, they differ on the sign of 1 (the migration volume), and their range is a median 8% of the largest size.", "series_in_r²SCAN": {"hydrostatic_pressure": {"volume_change_%": [-1.5, 0.0, 1.5], "pressure_GPa": [0.63, 0.0, -0.58], "lowest_form": {"mean_distance_from_Mg_to_its_4_nearest_Te_Å": [2.809, 2.816, 2.822]}, "saddle": {"mean_distance_from_Mg_to_its_3_nearest_Te_Å": [2.74, 2.758, 2.779]}, "barrier_eV": [0.608, 0.609, 0.615]}, "biaxial_strain_on_(0 0 1)_unless_another_is_named": {"strain_%": [-2.0, -1.0, 0.0, 1.0, 2.0], "stress_GPa": [-0.84, -0.41, 0.0, 0.38, 0.74], "volume_change_per_unit_strain": 0.65, "lowest_form": {"mean_distance_from_Mg_to_its_4_nearest_Te_Å": [2.81, 2.813, 2.816, 2.819, 2.822]}, "saddle": {"mean_distance_from_Mg_to_its_3_nearest_Te_Å": [2.741, 2.749, 2.758, 2.761, 2.765]}, "barrier_eV": [0.602, 0.607, 0.609, 0.609, 0.604]}, "uniaxial_stress_along_[1 1 0]_unless_another_is_named": {"strain_%": [-1.0, 0.0, 1.0], "stress_GPa": [-0.4, 0.0, 0.39], "volume_change_per_unit_strain": 0.33, "lowest_form": {"mean_distance_from_Mg_to_its_4_nearest_Te_Å": [2.814, 2.816, 2.818]}, "saddle": {"direction": ["[1 -1 0]", null, "[1 1 0]"], "mean_distance_from_Mg_to_its_3_nearest_Te_Å": [2.757, 2.758, 2.76]}, "barrier_eV": [0.605, 0.609, 0.607]}}, "run_times": ["r²SCAN relaxation and search for lower states of the perfect supercell, in the DFT code (256 atoms): 874 s on 32 vCPUs (Intel Xeon).", "r²SCAN relaxation and search for lower states, in the DFT code (257 atoms): 933 s on 32 vCPUs (AMD EPYC 9755).", "r²SCAN relaxations and searches for lower states under strain of the perfect supercell, in the DFT code, 4 runs (256 atoms): 649 to 2,309 s each on 32 vCPUs (AMD EPYC, AMD EPYC 9755).", "r²SCAN relaxations and searches for lower states under strain, in the DFT code (257 atoms): 3,588 s on 32 vCPUs (AMD EPYC).", "r²SCAN saddle search and search for lower states, in the DFT code (257 atoms): 2,393 s on 32 vCPUs (Intel Xeon 6975P-C).", "r²SCAN saddle searches and searches for lower states under strain, in the DFT code (257 atoms): 7,055 s on 32 vCPUs (AMD EPYC 9755).", "HSE06 relaxation and search for lower states of the perfect supercell, in the DFT code (256 atoms): 171 s on one H100.", "HSE06 relaxation and search for lower states, in the DFT code (257 atoms): 170 s on one H100.", "HSE06 saddle search and search for lower states, in the DFT code (257 atoms): 170 s on one H100.", "PBEsol relaxation and search for lower states of the perfect supercell, in the DFT code (256 atoms): 576 s on 32 vCPUs (AMD EPYC 9755).", "PBEsol relaxation and search for lower states, in the DFT code (257 atoms): 788 s on 32 vCPUs (AMD EPYC 9755).", "PBEsol saddle search and search for lower states, in the DFT code (257 atoms): 2,234 s on 32 vCPUs (AMD EPYC 9755)."]}